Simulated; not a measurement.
{"material": "amorphous Ti₀.₉Al₀.₁O₁.₉₅ on Ga₂AsSb", "family": "amorphous insulators on silicon, germanium and other cubic channels", "design": {"channel": "Ga2AsSb", "host": "Ti", "guest": "Al", "share": 0.1, "nitrogen": 0}, "what": "one cell of amorphous Ti₀.₉Al₀.₁O₁.₉₅", "formula": "Al4Ti32O70", "method": "Quenched from the melt with the learned potential PET-MAD, which also gave the vibrations, and relaxed with its cell in r²SCAN (our DFT code). The gap with vibrations is from one snapshot, so its difference from the gap at rest is noisy. A gap is at Γ. It passes over one filled level for every 20 anions, and up to as many empty ones that are spread over fewer than ten atoms. The number of empty levels that are passed over is 0 in r²SCAN, 0 in HSE06, and in dielectric-dependent PBE0 0 at rest and 3 in the snapshot. So those four gaps may not all end on the same level. With no empty level passed over in each, and the same filled ones, the gaps would be 3.30, 4.50, 4.98 and 4.42 eV. Our DFT code is version 0.2.0, and VASP is version 6.6.1, in our patched build r10. PET-MAD gives forces in two ways, as the gradient of its energy and by a quicker direct prediction, which needn't agree with it. This cell was quenched with the gradient, and the glasses in the method's own check against measurements with the direct forces. The optical permittivity is from r²SCAN in VASP.", "check_against_measurements": {"summary": "This method failed its check, against internal photoemission from one group on 12 channels and photoemission from seven groups on silicon. Between channels, a change in the insulator's conduction edge over the channel's valence edge was 0.68 eV off (root mean square), where 0.5 was allowed and predicting no change gives 0.70. A change of insulator was 0.69 eV off for electrons, against 0.64, and 0.87 for holes, against 0.92. Without silica, both were about twice as far off as predicting no change. Against internal photoemission, the conduction edges of insulators other than silica lay 0.5 eV too low on silicon, on average, and 0.5 eV too high on germanium. Barriers for holes were 0.7 eV too high on average, and Al₂O₃'s and HfO₂'s on silicon 0.9 to 2.3 eV too high. Nine of the alloy channels weren't compared, SiGe among them. The channel's gap, which the barrier for electrons subtracts, is unchecked, as are the density, the permittivity and the bonds.", "properties": {}}, "caveats": ["By our own rule, a cell is partly crystallised if its cations' strongest Bragg peak is over half a perfect crystal's. Glassy ones have 0.15 to 0.4 of it, and some lie between.", "The hybrid's gaps of these glasses can miss those of real films by about 2 eV either way. Silica's is 9.9 eV against a measured 8.9 (Afanas'ev and Stesmans, 2000)."], "quench_ps": 13.8, "partly_crystallised": false, "density_g_cm3": 3.25, "optical_permittivity_zz": 4.526, "gap_ev": {"r2scan": 3.296, "hse06": 4.497, "dielectric_dependent_pbe0": 4.983, "dielectric_dependent_pbe0_with_vibrations": 4.706}, "cations": {"Al": {"anions_around": 4.25, "median_bond_angstrom": 1.785}, "Ti": {"anions_around": 5.281, "median_bond_angstrom": 1.911}}, "largest_force_left_ev_angstrom": 0.043, "structure_from_learned_potential": {"lattice_angstrom": [[11.228, 0.0, 0.0], [0.0, 11.228, 0.0], [0.0, 0.0, 11.228]], "sites_fractional": [["Ti", 0.1916, 0.3157, 0.0905], ["O", 0.1737, 0.0708, 0.8464], ["O", 0.0698, 0.6584, 0.5474], ["Ti", 0.0921, 0.4234, 0.8659], ["O", 0.411, 0.0144, 0.5826], ["O", 0.4909, 0.1925, 0.2402], ["O", 0.4105, 0.644, 0.927], ["Ti", 0.9025, 0.2172, 0.2026], ["O", 0.9401, 0.2431, 0.3669], ["O", 0.4043, 0.7518, 0.4723], ["O", 0.5895, 0.9889, 0.2497], ["O", 0.9833, 0.7587, 0.1616], ["O", 0.2055, 0.8783, 0.4743], ["O", 0.1037, 0.1057, 0.412], ["Ti", 0.0711, 0.8276, 0.5862], ["Al", 0.7331, 0.9398, 0.2638], ["Ti", 0.7416, 0.6916, 0.4573], ["O", 0.8552, 0.0279, 0.3132], ["Ti", 0.2835, 0.1958, 0.8379], ["Ti", 0.5819, 0.4847, 0.7444], ["O", 0.883, 0.4736, 0.5278], ["Ti", 0.4774, 0.0046, 0.9326], ["Ti", 0.8396, 0.7064, 0.1982], ["O", 0.6443, 0.3885, 0.6377], ["O", 0.4655, 0.4142, 0.8388], ["O", 0.845, 0.6177, 0.7753], ["O", 0.7454, 0.1864, 0.1745], ["Ti", 0.8396, 0.7957, 0.7456], ["O", 0.4713, 0.4181, 0.3691], ["O", 0.4256, 0.0383, 0.0803], ["O", 0.0563, 0.9352, 0.9678], ["O", 0.6376, 0.0205, 0.0046], ["Ti", 0.7827, 0.0872, 0.7027], ["Ti", 0.1934, 0.8871, 0.8617], ["O", 0.025, 0.4725, 0.7282], ["Ti", 0.8754, 0.426, 0.3563], ["O", 0.3003, 0.2484, 0.9898], ["O", 0.3246, 0.6624, 0.1312], ["O", 0.5236, 0.493, 0.085], ["Ti", 0.9375, 0.0779, 0.4427], ["Al", 0.4345, 0.0211, 0.238], ["O", 0.2451, 0.622, 0.3569], ["Al", 0.6958, 0.874, 0.9916], ["Ti", 0.1332, 0.2744, 0.3489], ["Ti", 0.3402, 0.8739, 0.581], ["Ti", 0.2002, 0.9847, 0.3421], ["O", 0.3731, 0.2689, 0.6881], ["Ti", 0.8162, 0.5529, 0.9273], ["O", 0.5723, 0.2504, 0.0066], ["O", 0.4497, 0.5259, 0.6422], ["Ti", 0.3633, 0.7246, 0.2969], ["Ti", 0.3974, 0.2783, 0.3482], ["Ti", 0.2552, 0.6148, 0.9785], ["O", 0.8867, 0.3773, 0.1983], ["Ti", 0.9379, 0.5695, 0.6342], ["O", 0.3493, 0.8876, 0.9], ["O", 0.8407, 0.5913, 0.3263], ["O", 0.8547, 0.135, 0.5675], ["O", 0.2352, 0.526, 0.8276], ["O", 0.2687, 0.3317, 0.234], ["O", 0.3164, 0.0918, 0.3212], ["O", 0.8063, 0.8179, 0.8979], ["O", 0.5121, 0.6896, 0.2521], ["O", 0.4251, 0.107, 0.82], ["O", 0.5103, 0.2376, 0.492], ["O", 0.7561, 0.7966, 0.3274], ["O", 0.082, 0.2311, 0.1874], ["O", 0.4199, 0.7749, 0.6902], ["O", 0.2376, 0.4774, 0.5801], ["Ti", 0.5981, 0.395, 0.4734], ["O", 0.6024, 0.6584, 0.7472], ["O", 0.1016, 0.9551, 0.217], ["O", 0.631, 0.7859, 0.5318], ["O", 0.8487, 0.7145, 0.5764], ["O", 0.2085, 0.8712, 0.6928], ["O", 0.1705, 0.4701, 0.0295], ["O", 0.1913, 0.3195, 0.7749], ["O", 0.067, 0.2661, 0.9558], ["O", 0.7853, 0.6239, 0.0729], ["O", 0.3432, 0.8834, 0.2701], ["O", 0.9795, 0.9274, 0.5085], ["O", 0.6805, 0.4619, 0.8924], ["O", 0.5757, 0.897, 0.8403], ["O", 0.9431, 0.4679, 0.942], ["Ti", 0.9848, 0.9214, 0.1131], ["Ti", 0.3187, 0.4338, 0.712], ["O", 0.6304, 0.1419, 0.6972], ["O", 0.8953, 0.1155, 0.8243], ["O", 0.584, 0.7593, 0.0103], ["O", 0.1687, 0.7368, 0.9282], ["Ti", 0.6017, 0.1466, 0.1208], ["O", 0.7731, 0.9308, 0.6842], ["Ti", 0.0142, 0.1116, 0.9283], ["Ti", 0.1589, 0.5433, 0.4594], ["Ti", 0.5172, 0.6815, 0.5741], ["Al", 0.5542, 0.3958, 0.9698], ["O", 0.7935, 0.8792, 0.1256], ["O", 0.2581, 0.2803, 0.4453], ["O", 0.6236, 0.5729, 0.4863], ["O", 0.9991, 0.8242, 0.7352], ["Ti", 0.4925, 0.6457, 0.0933], ["O", 0.9387, 0.0882, 0.0769], ["O", 0.7252, 0.3676, 0.3849], ["Ti", 0.5011, 0.7562, 0.8372], ["Ti", 0.4827, 0.1583, 0.6343], ["O", 0.067, 0.4309, 0.378]]}, "structure_after_r2scan": {"lattice_angstrom": [[11.278, -0.202, -0.03], [-0.202, 11.158, -0.026], [-0.03, -0.026, 11.208]], "sites_fractional": [["Ti", 0.1942, 0.3143, 0.0873], ["O", 0.1597, 0.0678, 0.8354], ["O", 0.07, 0.6617, 0.5496], ["Ti", 0.0934, 0.4192, 0.8627], ["O", 0.4156, 0.0066, 0.5854], ["O", 0.4973, 0.1919, 0.2438], ["O", 0.4071, 0.652, 0.9242], ["Ti", 0.9016, 0.2193, 0.2011], ["O", 0.9398, 0.2448, 0.366], ["O", 0.4042, 0.7476, 0.4702], ["O", 0.59, 0.9847, 0.2549], ["O", 0.9843, 0.7685, 0.1796], ["O", 0.2064, 0.8768, 0.4755], ["O", 0.1071, 0.1119, 0.4109], ["Ti", 0.0728, 0.8311, 0.5876], ["Al", 0.7327, 0.9391, 0.2661], ["Ti", 0.7425, 0.694, 0.461], ["O", 0.8624, 0.0218, 0.3135], ["Ti", 0.2748, 0.1922, 0.8312], ["Ti", 0.5882, 0.483, 0.7421], ["O", 0.8871, 0.4718, 0.53], ["Ti", 0.4653, 0.0034, 0.9331], ["Ti", 0.8417, 0.7057, 0.204], ["O", 0.6532, 0.3869, 0.6387], ["O", 0.4657, 0.4156, 0.8358], ["O", 0.8525, 0.6224, 0.7841], ["O", 0.7467, 0.1751, 0.1778], ["Ti", 0.8423, 0.8002, 0.7479], ["O", 0.4771, 0.4181, 0.3693], ["O", 0.4285, 0.0403, 0.0866], ["O", 0.0502, 0.9346, 0.9735], ["O", 0.6311, 0.0169, 0.0025], ["Ti", 0.7805, 0.0855, 0.6979], ["Ti", 0.1765, 0.8833, 0.8611], ["O", 0.0282, 0.4772, 0.7278], ["Ti", 0.8753, 0.4251, 0.3587], ["O", 0.2984, 0.248, 0.9827], ["O", 0.3215, 0.6654, 0.1279], ["O", 0.5165, 0.4956, 0.0809], ["Ti", 0.9406, 0.081, 0.4434], ["Al", 0.4382, 0.0217, 0.2454], ["O", 0.2408, 0.6234, 0.3535], ["Al", 0.6988, 0.8775, 0.9998], ["Ti", 0.1347, 0.2803, 0.3475], ["Ti", 0.3422, 0.8637, 0.5836], ["Ti", 0.203, 0.9885, 0.3488], ["O", 0.3662, 0.2643, 0.685], ["Ti", 0.8229, 0.5458, 0.9292], ["O", 0.5755, 0.2532, 0.0089], ["O", 0.4585, 0.5148, 0.6352], ["Ti", 0.3599, 0.7264, 0.2913], ["Ti", 0.3987, 0.2779, 0.3469], ["Ti", 0.2515, 0.6165, 0.9742], ["O", 0.8839, 0.3792, 0.1986], ["Ti", 0.9395, 0.5715, 0.6372], ["O", 0.3249, 0.8997, 0.9114], ["O", 0.8427, 0.591, 0.3296], ["O", 0.8548, 0.1382, 0.5653], ["O", 0.2388, 0.5215, 0.8272], ["O", 0.2761, 0.326, 0.2293], ["O", 0.3272, 0.0924, 0.337], ["O", 0.8005, 0.8342, 0.8942], ["O", 0.5089, 0.6945, 0.2478], ["O", 0.4188, 0.1092, 0.8202], ["O", 0.5088, 0.2366, 0.4957], ["O", 0.7544, 0.7945, 0.3282], ["O", 0.0796, 0.2391, 0.1859], ["O", 0.419, 0.7586, 0.6882], ["O", 0.2414, 0.4867, 0.5816], ["Ti", 0.6004, 0.3908, 0.4758], ["O", 0.612, 0.657, 0.7412], ["O", 0.1107, 0.9695, 0.216], ["O", 0.6313, 0.7848, 0.531], ["O", 0.852, 0.7158, 0.5813], ["O", 0.2119, 0.8632, 0.6925], ["O", 0.1711, 0.4678, 0.0288], ["O", 0.1863, 0.3171, 0.7662], ["O", 0.0681, 0.2614, 0.952], ["O", 0.7979, 0.6252, 0.0701], ["O", 0.3409, 0.8856, 0.2718], ["O", 0.9849, 0.9336, 0.5111], ["O", 0.6802, 0.4612, 0.893], ["O", 0.5516, 0.9018, 0.8297], ["O", 0.9448, 0.4571, 0.9399], ["Ti", 0.9857, 0.9295, 0.1225], ["Ti", 0.3209, 0.4298, 0.7099], ["O", 0.6288, 0.1386, 0.6969], ["O", 0.889, 0.1145, 0.8228], ["O", 0.5893, 0.7575, 0.0037], ["O", 0.1556, 0.7278, 0.9252], ["Ti", 0.6, 0.145, 0.1193], ["O", 0.7735, 0.9286, 0.6763], ["Ti", 0.0094, 0.1076, 0.9251], ["Ti", 0.1583, 0.5476, 0.4627], ["Ti", 0.5157, 0.6749, 0.5681], ["Al", 0.5513, 0.3967, 0.9682], ["O", 0.7939, 0.8798, 0.1292], ["O", 0.26, 0.2909, 0.4433], ["O", 0.6277, 0.5711, 0.4848], ["O", 0.0029, 0.8353, 0.7406], ["Ti", 0.4887, 0.6489, 0.0894], ["O", 0.9377, 0.0896, 0.077], ["O", 0.7258, 0.363, 0.3866], ["Ti", 0.5115, 0.7488, 0.8321], ["Ti", 0.481, 0.1543, 0.6379], ["O", 0.0682, 0.433, 0.3778]]}, "run_times": ["r²SCAN and HSE06 on the channel's crystal in our DFT code (8 atoms): 91 s on 16 vCPUs (AMD EPYC).", "melt and quench of the insulator on the channel with PET-MAD, 10 runs (262 atoms): 680 to 1,458 s each on 16 vCPUs (AMD EPYC, Intel Xeon).", "r²SCAN relaxation of the stack in our DFT code, 10 runs (262 atoms): 291 to 994 s each on 16 vCPUs (AMD EPYC, Intel Xeon).", "melt, quench and vibrations of the glass with PET-MAD, on its energy's gradient, 6 runs (106 atoms): 1,972 to 2,192 s each on 4 vCPUs (Intel Xeon).", "r²SCAN relaxation of the glass in our DFT code, 6 runs (106 atoms): 150 to 600 s each on 16 vCPUs (AMD EPYC).", "levels of the glass in our DFT code, once with HSE06 and twice with dielectric-dependent PBE0, 6 runs (106 atoms): 259 to 404 s each on 16 vCPUs (AMD EPYC)."]}